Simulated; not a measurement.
{"formula": "TiS2", "space_group": "P-3m1", "property": "electric field gradients and quadrupole couplings", "method": {"name": "r²SCAN+rVV10", "program": "dft", "known_error": "In our tests on 74 crystals, 83 quadrupole couplings of various elements lay typically 10% from the measured ones, and within 25% four times in five, though small ones can be far off."}, "notes": ["The gradients are for atoms at rest. Vzz is the tensor's principal value of largest size. A coupling is the size of eQVzz/h, for the isotope's tabulated quadrupole moment Q (Stone, IAEA, INDC(NDS)-0833, 2021)."], "caution": "The crystal's structure or ground state is in some doubt; see the notes after the results.", "structure": {"cell": {"a": 3.411, "c": 5.74}, "sites": [["Ti", "1a", 0, 0, 0], ["S", "2d", "1/3", "2/3", 0.2448]], "relaxed_in": "r²SCAN+rVV10", "starting_structure": "a measured one from the Crystallography Open Database"}, "values": {"sites": {"Ti": {"Vzz_1e21_V_per_m2": -1.73, "asymmetry": 0.0, "Vzz_axis": "along c", "isotope": "49Ti", "quadrupole_coupling_size_MHz": 10.4, "highest_NQR_line_MHz": 2.22}, "S": {"Vzz_1e21_V_per_m2": -1.17, "asymmetry": 0.0, "isotope": "33S", "quadrupole_coupling_size_MHz": 1.97, "highest_NQR_line_MHz": 0.983}}}, "ground_state": {"method": "r²SCAN+rVV10", "program": "dft", "energy_above_hull_meV_per_atom": 0, "magnetic_order": "none"}, "notes_on_the_results": {"notes": ["The remaining notes are on the crystal's structure and ground state.", "In r²SCAN+rVV10, a gap as narrow as this crystal's is often half the real one, or less."]}, "run_times": {"this_property": ["r²SCAN+rVV10 single point with electric field gradients (3 atoms, 847 k-points): 4 s on 4 vCPUs (AMD EPYC)."]}}